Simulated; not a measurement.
{"material": "amorphous Mg₀.₉Hf₀.₁O₁.₁ on GaN", "family": "amorphous insulators on GaN and silicon carbide", "design": {"channel": "GaN", "host": "Mg", "guest": "Hf", "share": 0.1, "nitrogen": 0}, "what": "one cell of amorphous Mg₀.₉Hf₀.₁O₁.₁", "formula": "Hf6Mg54O66", "method": "Quenched from the melt with the learned potential PET-MAD, which also gave the vibrations, and relaxed with its cell in r²SCAN (our DFT code). The gap with vibrations is from one snapshot, so its difference from the gap at rest is noisy. A gap is at Γ. It passes over one filled level for every 20 anions, and up to as many empty ones that are spread over fewer than ten atoms. The optical permittivity is from r²SCAN in VASP.", "check_against_measurements": {"summary": "Barriers for holes were compared with 18 photoemission values from three groups, mostly of simple oxides on GaN. A change of insulator within one group's values was 0.63 eV off, against 1.03 eV for predicting no change, but among the metal oxides alone it was hardly better than predicting no change. Barriers for electrons failed the same check (1.6 eV off, no better than no change), and oxynitrides, the interface's own dipole and the other properties are unchecked.", "properties": {"barrier for holes": {"bar": "missed, with an error in a change of 0.63 eV, where 0.5 was allowed and predicting no change gives 1.03", "least_change_taken_as_resolved": "0.65 eV"}}, "failed": {"barrier for electrons": "an error in a change of 1.63 eV, against a bar of 0.50 and 1.60 for predicting no change"}}, "known_limit": "Against 12 measured cases on GaN and SiC, ten of this method's conduction edges were within about 0.8 eV, as often high as low. MgO's was about 3 eV too low, and that of an oxide of Al and Ti 1.5 eV too high. So a change in the barrier for electrons between insulators was no better than predicting none.", "caveats": ["By our own rule, a cell is partly crystallised if its cations' strongest Bragg peak is over half a perfect crystal's. Glassy ones have 0.15 to 0.4 of it, and some lie between.", "The hybrid's gaps of these glasses can miss those of real films by about 2 eV either way. Silica's is 9.9 eV against a measured 8.9 (Afanas'ev and Stesmans, 2000), and MgO's barriers on GaN are 2.3 eV for holes and 0.1 for electrons, against a measured 1.2 and 2.8 (Supardan and colleagues, 2019)."], "quench_ps": 14.4, "partly_crystallised": false, "density_g_cm3": 3.912, "optical_permittivity_zz": 3.058, "gap_ev": {"r2scan": 3.593, "hse06": 4.552, "dielectric_dependent_pbe0": 6.004, "dielectric_dependent_pbe0_with_vibrations": 5.829}, "cations": {"Hf": {"anions_around": 6.167, "median_bond_angstrom": 2.096}, "Mg": {"anions_around": 4.722, "median_bond_angstrom": 2.035}}, "largest_force_left_ev_angstrom": 0.017, "structure_from_learned_potential": {"lattice_angstrom": [[11.391, 0.0, 0.0], [0.0, 11.391, 0.0], [0.0, 0.0, 11.391]], "sites_fractional": [["Hf", 0.8783, 0.7833, 0.3018], ["Mg", 0.8672, 0.2431, 0.665], ["O", 0.7434, 0.1102, 0.232], ["O", 0.2104, 0.4892, 0.9938], ["Mg", 0.0507, 0.4587, 0.7696], ["Mg", 0.767, 0.2001, 0.9402], ["O", 0.0943, 0.8335, 0.6733], ["Mg", 0.3063, 0.8712, 0.4294], ["Mg", 0.4969, 0.14, 0.9572], ["O", 0.1839, 0.3758, 0.3335], ["O", 0.34, 0.8422, 0.6457], ["O", 0.1114, 0.219, 0.5203], ["Mg", 0.0668, 0.5823, 0.0187], ["O", 0.8885, 0.2754, 0.0569], ["Hf", 0.8429, 0.4214, 0.1464], ["O", 0.9746, 0.5659, 0.8848], ["Hf", 0.2368, 0.1301, 0.9989], ["O", 0.8182, 0.8502, 0.1493], ["Mg", 0.1323, 0.2002, 0.7106], ["Mg", 0.5035, 0.5411, 0.775], ["O", 0.2384, 0.9673, 0.892], ["O", 0.737, 0.1978, 0.7708], ["Mg", 0.743, 0.6684, 0.0993], ["O", 0.8491, 0.621, 0.2285], ["O", 0.8192, 0.6527, 0.7073], ["O", 0.7397, 0.8807, 0.3756], ["O", 0.4425, 0.3827, 0.7009], ["Mg", 0.612, 0.2985, 0.6893], ["Mg", 0.6226, 0.2285, 0.1863], ["Mg", 0.0642, 0.322, 0.0272], ["Mg", 0.9864, 0.0714, 0.8869], ["Mg", 0.7048, 0.3848, 0.391], ["O", 0.4149, 0.0144, 0.4526], ["O", 0.0181, 0.4606, 0.1284], ["O", 0.1516, 0.7268, 0.0352], ["Mg", 0.4426, 0.9926, 0.6261], ["Mg", 0.1184, 0.8795, 0.9783], ["Mg", 0.4052, 0.0347, 0.2426], ["O", 0.5524, 0.7062, 0.8002], ["Mg", 0.1816, 0.7564, 0.202], ["Mg", 0.6495, 0.0453, 0.7471], ["O", 0.2788, 0.8894, 0.2522], ["Mg", 0.8947, 0.1182, 0.1413], ["Mg", 0.9917, 0.2988, 0.4095], ["Mg", 0.9393, 0.9322, 0.7024], ["O", 0.6596, 0.4519, 0.7818], ["O", 0.7696, 0.9169, 0.7276], ["Mg", 0.8181, 0.5124, 0.8377], ["O", 0.9161, 0.9367, 0.5217], ["Mg", 0.3485, 0.3868, 0.9976], ["O", 0.9569, 0.6885, 0.4388], ["Mg", 0.6958, 0.5413, 0.6321], ["O", 0.2574, 0.1246, 0.2955], ["Mg", 0.3434, 0.6119, 0.3927], ["O", 0.1511, 0.9808, 0.4532], ["O", 0.534, 0.5917, 0.5937], ["Mg", 0.3022, 0.6384, 0.9564], ["O", 0.4042, 0.7666, 0.0235], ["Mg", 0.4609, 0.427, 0.5253], ["O", 0.1729, 0.362, 0.704], ["Hf", 0.328, 0.2876, 0.2867], ["O", 0.3811, 0.4062, 0.1661], ["O", 0.4896, 0.1933, 0.2879], ["O", 0.2763, 0.5346, 0.5445], ["Mg", 0.5492, 0.6862, 0.9731], ["Hf", 0.2211, 0.6953, 0.642], ["O", 0.4534, 0.7488, 0.3881], ["Mg", 0.3844, 0.2202, 0.7286], ["Mg", 0.5055, 0.1869, 0.4708], ["O", 0.0743, 0.6072, 0.6793], ["O", 0.9806, 0.1012, 0.295], ["Mg", 0.5234, 0.4957, 0.2036], ["O", 0.2758, 0.0994, 0.6671], ["O", 0.8702, 0.1933, 0.4999], ["O", 0.472, 0.5111, 0.9499], ["O", 0.7228, 0.7559, 0.9562], ["O", 0.8662, 0.3741, 0.3158], ["O", 0.9917, 0.0967, 0.7111], ["O", 0.8972, 0.4123, 0.704], ["O", 0.579, 0.6537, 0.1543], ["O", 0.7415, 0.5457, 0.4646], ["O", 0.3592, 0.2335, 0.9029], ["Mg", 0.0562, 0.8358, 0.4907], ["Mg", 0.9311, 0.558, 0.5955], ["O", 0.666, 0.3931, 0.2158], ["Mg", 0.1945, 0.4635, 0.1811], ["Mg", 0.8882, 0.5347, 0.3752], ["Mg", 0.2195, 0.9477, 0.7229], ["O", 0.2109, 0.2668, 0.1068], ["O", 0.5827, 0.8828, 0.5792], ["O", 0.3544, 0.282, 0.4714], ["Mg", 0.7094, 0.7669, 0.7894], ["Mg", 0.1156, 0.5927, 0.4126], ["O", 0.0409, 0.8426, 0.2757], ["O", 0.3135, 0.6204, 0.7764], ["O", 0.5216, 0.0049, 0.8556], ["O", 0.617, 0.2488, 0.0095], ["O", 0.7575, 0.5033, 0.011], ["Mg", 0.297, 0.4652, 0.7097], ["O", 0.5344, 0.9248, 0.2364], ["Mg", 0.7537, 0.8851, 0.5555], ["Mg", 0.2576, 0.1228, 0.4874], ["Mg", 0.6168, 0.417, 0.9537], ["Mg", 0.8311, 0.886, 0.9782], ["O", 0.0177, 0.4658, 0.4744], ["O", 0.3876, 0.0585, 0.0662], ["Mg", 0.4036, 0.9195, 0.9482], ["O", 0.4766, 0.5032, 0.369], ["Mg", 0.1853, 0.3757, 0.5144], ["O", 0.2021, 0.7366, 0.469], ["Mg", 0.9823, 0.7107, 0.7897], ["Mg", 0.4926, 0.7519, 0.6502], ["Mg", 0.8294, 0.0818, 0.3798], ["Hf", 0.1285, 0.0068, 0.2686], ["O", 0.8465, 0.0565, 0.9848], ["O", 0.5258, 0.1426, 0.65], ["O", 0.2165, 0.6087, 0.2719], ["O", 0.6092, 0.3257, 0.5161], ["O", 0.9764, 0.8762, 0.8762], ["Mg", 0.5815, 0.6241, 0.4282], ["O", 0.1043, 0.0228, 0.0853], ["Mg", 0.5471, 0.8954, 0.4081], ["O", 0.0985, 0.2023, 0.8998], ["Mg", 0.4596, 0.7779, 0.195], ["Mg", 0.0103, 0.0839, 0.527], ["Mg", 0.6932, 0.9493, 0.2109]]}, "structure_after_r2scan": {"lattice_angstrom": [[11.523, 0.085, 0.19], [0.085, 11.224, -0.255], [0.19, -0.255, 11.297]], "sites_fractional": [["Hf", 0.8836, 0.7909, 0.3031], ["Mg", 0.8672, 0.2275, 0.6837], ["O", 0.7403, 0.1141, 0.2334], ["O", 0.2103, 0.4886, 0.9595], ["Mg", 0.0834, 0.447, 0.8185], ["Mg", 0.7637, 0.1953, 0.9445], ["O", 0.0918, 0.8221, 0.6663], ["Mg", 0.3058, 0.8682, 0.4275], ["Mg", 0.4922, 0.1402, 0.9467], ["O", 0.2041, 0.4098, 0.3445], ["O", 0.3355, 0.8446, 0.6352], ["O", 0.1028, 0.2204, 0.5211], ["Mg", 0.07, 0.5868, 0.031], ["O", 0.8825, 0.2757, 0.0657], ["Hf", 0.8395, 0.4325, 0.1556], ["O", 0.9729, 0.5717, 0.9031], ["Hf", 0.2365, 0.1365, 0.9943], ["O", 0.8236, 0.8489, 0.1503], ["Mg", 0.1212, 0.2023, 0.7079], ["Mg", 0.5088, 0.5447, 0.7722], ["O", 0.2342, 0.9676, 0.8881], ["O", 0.727, 0.1905, 0.775], ["Mg", 0.743, 0.6717, 0.1008], ["O", 0.8441, 0.6212, 0.23], ["O", 0.8372, 0.6345, 0.709], ["O", 0.7384, 0.8972, 0.3746], ["O", 0.4438, 0.3918, 0.7079], ["Mg", 0.6083, 0.2977, 0.684], ["Mg", 0.621, 0.2298, 0.1829], ["Mg", 0.0494, 0.3089, 0.0409], ["Mg", 0.9869, 0.0668, 0.8868], ["Mg", 0.69, 0.3957, 0.3862], ["O", 0.4104, 0.0171, 0.4504], ["O", 0.0225, 0.4604, 0.1346], ["O", 0.1558, 0.7319, 0.0268], ["Mg", 0.4314, 0.9998, 0.6283], ["Mg", 0.116, 0.8846, 0.9788], ["Mg", 0.4027, 0.0373, 0.2403], ["O", 0.5685, 0.706, 0.7988], ["Mg", 0.1868, 0.7633, 0.1934], ["Mg", 0.64, 0.0375, 0.7374], ["O", 0.2802, 0.8958, 0.2486], ["Mg", 0.8932, 0.1192, 0.1471], ["Mg", 0.9722, 0.2933, 0.4242], ["Mg", 0.9383, 0.919, 0.6958], ["O", 0.6704, 0.4513, 0.7716], ["O", 0.7702, 0.9099, 0.7217], ["Mg", 0.8282, 0.5042, 0.8444], ["O", 0.917, 0.9206, 0.5125], ["Mg", 0.3566, 0.394, 0.9823], ["O", 0.9715, 0.6862, 0.4148], ["Mg", 0.6954, 0.555, 0.6288], ["O", 0.2545, 0.137, 0.2983], ["Mg", 0.3345, 0.6044, 0.3801], ["O", 0.1501, 0.9779, 0.4517], ["O", 0.5299, 0.5965, 0.5938], ["Mg", 0.3025, 0.6493, 0.9505], ["O", 0.4059, 0.7703, 0.023], ["Mg", 0.4549, 0.4348, 0.5302], ["O", 0.1977, 0.3509, 0.711], ["Hf", 0.3362, 0.2969, 0.2923], ["O", 0.3813, 0.4021, 0.1543], ["O", 0.4885, 0.1971, 0.2872], ["O", 0.2887, 0.5307, 0.5516], ["Mg", 0.5541, 0.6891, 0.9729], ["Hf", 0.228, 0.6912, 0.6353], ["O", 0.4468, 0.749, 0.3798], ["Mg", 0.3639, 0.2376, 0.7196], ["Mg", 0.5006, 0.1874, 0.4713], ["O", 0.1018, 0.5878, 0.7062], ["O", 0.976, 0.1066, 0.3058], ["Mg", 0.5219, 0.4967, 0.1928], ["O", 0.2686, 0.0988, 0.6644], ["O", 0.8618, 0.1857, 0.5147], ["O", 0.4791, 0.5146, 0.9475], ["O", 0.7266, 0.7574, 0.9585], ["O", 0.8584, 0.3777, 0.3246], ["O", 0.9915, 0.0852, 0.7102], ["O", 0.9345, 0.3816, 0.7418], ["O", 0.5782, 0.6559, 0.1513], ["O", 0.7244, 0.5604, 0.4572], ["O", 0.356, 0.234, 0.8989], ["Mg", 0.0625, 0.8251, 0.4817], ["Mg", 0.962, 0.5169, 0.6362], ["O", 0.6652, 0.3966, 0.2124], ["Mg", 0.1996, 0.4513, 0.1706], ["Mg", 0.8805, 0.5424, 0.3943], ["Mg", 0.2092, 0.9486, 0.7173], ["O", 0.1993, 0.2729, 0.1112], ["O", 0.5793, 0.8883, 0.5791], ["O", 0.3502, 0.2834, 0.4789], ["Mg", 0.7228, 0.7616, 0.7911], ["Mg", 0.1124, 0.573, 0.3851], ["O", 0.0429, 0.8498, 0.2637], ["O", 0.3307, 0.642, 0.7732], ["O", 0.5103, 0.997, 0.8426], ["O", 0.6104, 0.2475, 0.0067], ["O", 0.7573, 0.4976, 0.0117], ["Mg", 0.2975, 0.4785, 0.7222], ["O", 0.5347, 0.9274, 0.2338], ["Mg", 0.7503, 0.8847, 0.5505], ["Mg", 0.2546, 0.1236, 0.4862], ["Mg", 0.6216, 0.4151, 0.9448], ["Mg", 0.8367, 0.8832, 0.9816], ["O", 0.0131, 0.462, 0.4819], ["O", 0.3823, 0.0635, 0.0626], ["Mg", 0.397, 0.9188, 0.9439], ["O", 0.4713, 0.4947, 0.363], ["Mg", 0.1883, 0.3754, 0.5223], ["O", 0.2057, 0.7217, 0.4588], ["Mg", 0.9964, 0.7043, 0.7997], ["Mg", 0.4897, 0.7596, 0.664], ["Mg", 0.8164, 0.085, 0.3828], ["Hf", 0.1288, 0.0152, 0.2682], ["O", 0.8471, 0.0549, 0.9877], ["O", 0.5176, 0.1479, 0.6485], ["O", 0.2211, 0.6107, 0.2443], ["O", 0.6029, 0.327, 0.5112], ["O", 0.9794, 0.8744, 0.8754], ["Mg", 0.5668, 0.6269, 0.4267], ["O", 0.1003, 0.0318, 0.0871], ["Mg", 0.5426, 0.8985, 0.4068], ["O", 0.0941, 0.2028, 0.8998], ["Mg", 0.4562, 0.7805, 0.1939], ["Mg", 0.006, 0.0761, 0.521], ["Mg", 0.6927, 0.9502, 0.2097]]}, "run_times": ["r²SCAN and HSE06 on the channel's crystal in our DFT code (4 atoms): 11 s on 16 vCPUs (Intel Xeon).", "melt, quench and vibrations of the glass with PET-MAD, 6 runs (126 atoms): 3,063 to 3,180 s each on 4 vCPUs (AMD EPYC).", "r²SCAN relaxation of the glass in our DFT code, 6 runs (126 atoms): 109 to 370 s each on 16 vCPUs (AMD EPYC, Intel Xeon).", "levels of the glass in our DFT code, once with HSE06 and twice with dielectric-dependent PBE0, 6 runs (126 atoms): 371 to 721 s each on 16 vCPUs (AMD EPYC).", "melt and quench of the insulator on the channel with PET-MAD, 10 runs (309 atoms): 768 to 3,282 s each on 16 vCPUs (AMD EPYC, Intel Xeon).", "r²SCAN relaxation of the stack in our DFT code, 10 runs (399 atoms): 414 to 1,823 s each on 16 vCPUs (Intel Xeon)."]}